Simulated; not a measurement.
{"formula": "CoRuAlSi", "space_group": "Pmmm", "property": "plasma frequency and Fermi velocity", "method": {"name": "r²SCAN", "program": "The DFT code and BoltzTraP2 26.3.1", "known_error": "In our tests on 28 metals, its plasma frequencies missed the measured ones by 13% in the median and were mostly too high, most of all in the magnets Fe and FeSn, at 1.7 and 2.6 times the measured."}, "notes": ["BoltzTraP2 interpolated the bands from 892 irreducible k-points. The sums over the Fermi surface are at 300 K, without spin–orbit coupling. The plasma frequency is Drude's, unscreened. All electrons are taken to have one mean free path λ, which isn't calculated. Correlations that make electrons heavier are left out.", "These are the figures of the magnetic order that is given, and can change much with that order.", "The remaining notes are on the crystal's structure and ground state.", "r²SCAN puts the magnetic metals Cr, Fe and Co too low in energy beside many of their compounds, so one that has been made can seem unstable, most of all where that element is among its competing phases.", "r²SCAN can give a metal moments that are too large, or that the real one lacks, and can choose the wrong order."], "caution": "The crystal's structure or ground state is in some doubt; see the notes after the results.", "structure": {"cell": {"a": 2.912, "b": 4.014, "c": 4.034}, "sites": [["Co", "1a", 0, 0, 0], ["Ru", "1g", 0, 0.5, 0.5], ["Al", "1f", 0.5, 0.5, 0], ["Si", "1d", 0.5, 0, 0.5]], "relaxed_in": "r²SCAN", "starting_structure": "a calculated one from the Alexandria database"}, "values": {"plasma_frequency_eV": 3.67, "rms_fermi_velocity_1e5_m_per_s": 5.16, "resistivity_times_mean_free_path_1e-16_ohm_m2": 22.4, "lowest_plasma_frequency_eV": 3.05, "highest_plasma_frequency_eV": 4.24, "resistivity_times_mean_free_path_along_best_axis_1e-16_ohm_m2": 18.4, "resistivity_times_mean_free_path_along_worst_axis_1e-16_ohm_m2": 37.1}, "ground_state": {"method": "r²SCAN", "program": "dft", "energy_above_hull_meV_per_atom": 35, "magnetic_order": "antiferromagnetic", "kind_of_order_is_decided_in_this_method": false}, "notes_on_the_results": {"notes": ["The plasma frequency is 4.24 eV along b, 3.61 along a and 3.05 along c, with a root mean square of 3.67. On their own k-mesh, these sums have 0.23 states per eV and atom at the Fermi level.", "The resistivity times λ is 18.4 × 10⁻¹⁶ Ω m² along a, 19.0 along b and 37.1 along c, with a harmonic mean of 22.4.", "The remaining notes are on the crystal's structure and ground state.", "The magnetic order is undecided, since the lowest states are too close to rank with confidence."]}, "run_times": {"this_property": ["r²SCAN single point with band energies, 6 runs (8 atoms, 2,160 k-points, spin-polarised): from 21 s (bands at 446 k-points) to 30 s (bands at 320 k-points) on 16 vCPUs (AMD EPYC), summing to 2.5 min.", "BoltzTraP2, band interpolation and Boltzmann transport, 3 runs (8 atoms, 12 bands): from 11 s (138 irreducible k-points) to 16 s (892 irreducible k-points) on 4 vCPUs (AMD EPYC), summing to 41 s.", "Together these used 43 vCPU-minutes."]}}